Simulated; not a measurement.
{"formula": "PtBr", "space_group": "R-3m", "property": "orbital make-up of the electronic states", "method": {"name": "r²SCAN+rVV10, with Löwdin's projections of the states", "program": "our DFT code", "known_error": "In our tests on 61 crystals, our DFT code and VASP agreed within 0.05 eV on a centre and 1 point on a share nine times in ten, but another choice of orbitals often changes a share by 10 to 60% of itself, and typically moves a centre by 0.1 eV, or by 0.3 for an early metal's d and 0.7 for a metal's p."}, "notes": ["Our DFT code projects the states on free atoms' orbitals, made orthogonal by Löwdin's method, and our own script averages over energy, so counts and shares are approximate.", "A shell's centre is the mean energy of the middle 80% of its filled states, over all its element's atoms, and its marks are the means around their 10% and 90% points. Its count includes its share of the bonds, so a formally empty shell has one too.", "Energies are from the valence-band top, and states are counted down to −12 eV, or −17 for Br 4p. A shell may have gaps between its marks, so its centre is a mean and needn't be a level. Weight in a distant band can pull a mark far out, and the centre too.", "The shares of the highest filled and the lowest empty state are means over any states that are degenerate with them. Those within 0.3 eV can differ, since a flatter band nearby can outweigh that state.", "The rest of the states lies in shells that aren't named, such as most elements' outer s, or in no orbital, as between the atoms. Most metals' empty p shells aren't projected on, so their neighbours' counts and shares take in part of that weight.", "These states are calculated without spin–orbit coupling, which would split Br 4p and Pt 5d."], "caution": "The crystal's structure or ground state is in some doubt; see the notes after the results.", "values": {"filled_shells": {"Pt 5d": {"electrons_per_atom": 8.7, "centre_eV": -3.04, "lower_mark_eV": -5.6, "upper_mark_eV": -1.2}, "Br 4p": {"electrons_per_atom": 5.2, "centre_eV": -4.21, "lower_mark_eV": -6.4, "upper_mark_eV": -1.3}}, "shares_within_0.3_eV_of_the_valence_band_top_percent": {"Br 4p": 62, "Pt 5d": 12, "the rest": 26}, "shares_within_0.3_eV_of_the_conduction_band_bottom_percent": {"Pt 5d": 69, "Br 4p": 27, "the rest": 4}, "shares_of_the_highest_filled_state_percent": {"Br 4p": 63, "Pt 5d": 9, "the rest": 28}, "shares_of_the_lowest_empty_state_percent": {"Pt 5d": 75, "Br 4p": 21, "the rest": 4}}, "structure": {"cell": {"a": 3.694, "c": 22.352}, "sites": [["Pt", "6c", 0, 0, 0.1342], ["Br", "6c", 0, 0, 0.4025]], "relaxed_in": "r²SCAN+rVV10", "starting_structure": "a calculated one from the Alexandria database"}, "ground_state": {"method": "r²SCAN+rVV10", "program": "our DFT code", "energy_above_hull_meV_per_atom": 0, "magnetic_order": "none"}, "notes_on_the_results": {"notes": ["The remaining notes are on the crystal's structure and ground state.", "In our tests on compounds of Rh, Ir, Pd, Pt or Au with oxygen or a halogen, so narrow a gap in r²SCAN+rVV10 was typically 45 to 65% narrower than HSE06's, which may itself be too wide."]}, "run_times": {"this_property": ["Our DFT code, r²SCAN+rVV10 single point with density of states (4 atoms, 9×9×9 k-mesh, 18×18×18 k-mesh for the density of states): 16 s on 16 vCPUs (Intel Xeon)."]}}